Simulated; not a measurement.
{"formula": "CsTiF4", "space_group": "P4/nmm", "property": "band gap and magnetic moments under pressure", "method": {"name": "r²SCAN+U (U = 1.4 eV on Ti), from cells of slightly less and more volume with the shape and atoms relaxed, at 0 K", "program": "dft", "known_error": "In our tests of r²SCAN on nine mostly stiff crystals without moments, the gap's dE/d ln V was on average 1.0 eV from the measured one and its dE/dP 7 meV per GPa, though a soft crystal's error per GPa can be many times that, and those tests say nothing of a magnet's slopes."}, "notes": ["The remaining notes are on the crystal's structure and ground state.", "In our tests on five chlorides and bromides, the gap in r²SCAN with a U was up to 1.5 eV too narrow. We have tested no fluoride, whose gap may be several eV too narrow.", "r²SCAN+U can choose the wrong magnetic order, or give one to a crystal that really has none.", "A U can give moments to a compound with one d electron that really has none, as it does the metal SrVO₃, and VO₂, whose ions really pair."], "caution": "Some of these results are doubtful; see the notes after them.", "structure": {"origin_choice": 2, "cell": {"a": 7.994, "c": 6.478}, "sites": [["Cs", "2a", 0.75, 0.25, 0], ["Cs", "2c", 0.25, 0.25, 0.0618], ["Ti", "4e", 0, 0, 0.5], ["F", "8i", 0.25, 0.5047, 0.4389], ["F", "8j", 0.0369, 0.0369, 0.7848]], "relaxed_in": "r²SCAN+U (U = 1.4 eV on Ti)", "starting_structure": "a measured one from the Crystallography Open Database"}, "values": {"gap_slope_with_pressure_meV_per_GPa": -5.2, "gap_slope_with_log_volume_eV": 0.23, "least_direct_gap_slope_with_log_volume_eV": 0.23, "log_moment_slope_with_log_volume": 0.06, "hydrostatic_bulk_modulus_GPa": 43.5}, "ground_state": {"method": "r²SCAN+U", "program": "dft", "energy_above_hull_meV_per_atom": 0, "band_gap_eV": 2.25, "magnetic_order": "antiferromagnetic"}, "notes_on_the_results": {"notes": ["With 2% less and more volume (steps of 0.02 in ln V), and the shape and atoms relaxed, in the same magnetic order, the pressure changes by +0.91 and −0.83 GPa, which is a bulk modulus of 43.5 GPa. Each 1% of volume changes a by 0.25% and c by 0.49%.", "The r²SCAN+U gap changes by −4 meV when squeezed and by +5 meV when stretched, so dE/d ln V is 0.23 eV and dE/dP is −5.2 meV per GPa.", "The gap stays direct, so the least direct gap has nearly the same slope.", "The integral of the spin density's size, which is 0.17 μB per atom, changes by −0.11% when squeezed and by +0.11% when stretched, so d ln m/d ln V is 0.06.", "Its elastic constants didn't settle whether the structure is mechanically stable, and these results are for it with its symmetry kept.", "A slope of under 1 eV in the volume is within the method's error, so even its sign is unsure."]}, "run_times": {"this_property": ["r²SCAN+U relaxation in a fixed cell, 5 runs (24 atoms, 96 k-points, spin-polarised): from 32 s (1 step) to 87 s (4 steps) on 16 vCPUs (AMD EPYC), summing to 4.5 min.", "r²SCAN+U single point with band energies, 3 runs (24 atoms, 96 k-points, bands at 26 k-points, spin-polarised): 23 to 35 s each on 16 vCPUs (AMD EPYC), summing to 87 s.", "Together these used 96 vCPU-minutes."]}}